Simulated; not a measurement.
{"formula": "PdGe", "space_group": "Pnma", "property": "relaxed structure and ground state", "method": {"name": "HSEsol", "program": "dft", "in_general": "The crystal is relaxed with density functional theory in a plane-wave PAW code, using HSEsol, a hybrid of PBEsol with a quarter of exact exchange at short range, with spin. DFT starts from a learned potential's guess (PET-MAD or PET-OMat) where that lies near the starting structure, and from the starting structure too where the guess goes far. A few collinear magnetic orders are tried wherever a moment survives, and the relaxation keeps the starting symmetry unless such an order lowers it. All this is at 0 K, for perfectly ordered crystals, without zero-point energy, spin–orbit coupling, a Hubbard U or long-range dispersion forces. Here r²SCAN relaxes each crystal first and searches its magnetic orders. HSEsol then relaxes it again on a coarser k-mesh, and its energy is corrected to the usual mesh by the change that r²SCAN shows between the two. In HSE06, where we tested it, that leaves an error of about 2 meV per atom in an insulator, and up to 20 in a metal. Where both functionals give a crystal no moments and a gap of over 0.15 eV, and r²SCAN shows that the coarser mesh displaces its structure, that is corrected in the same way.", "caveats": ["HSEsol keeps HSE06's screening length, which HSE06's authors chose partly by its agreement with 13 solids' measured band gaps."]}, "notes": ["HSEsol began from r²SCAN's result, and ran on a coarser k-mesh. Its energy is corrected to the usual mesh by the change that r²SCAN shows between the two, which in a metal leaves it uncertain by 5 to 20 meV per atom."], "values": {"volume_Å3_per_atom": 15.55, "density_g_per_cm3": 9.56, "formation_energy_eV_per_atom": -0.581, "band_gap_eV": 0.0, "magnetic_order": "none"}, "structure": {"cell": {"a": 5.713, "b": 3.534, "c": 6.161}, "sites": [["Pd", "4c", 0.0048, 0.25, 0.189], ["Ge", "4c", 0.1842, 0.25, 0.5794]], "relaxed_in": "HSEsol", "starting_structure": "a measured one from the Crystallography Open Database", "before_relaxation": {"space_group": "Pnma", "cell": {"a": 5.782, "b": 3.481, "c": 6.259}, "sites": [["Pd", "4c", 0.005, 0.25, 0.188], ["Ge", "4c", 0.19, 0.25, 0.575]]}}, "measured": ["Measured at an unlisted temperature: a = 5.782 Å, b = 3.481 Å and c = 6.259 Å (Zeitschrift für Metallkunde 41, 358, 1950; COD 1541126). The relaxed volume is 1.3% smaller. In the measured cell, the relaxed fractional coordinates put every atom within 0.05 Å of its measured place."], "notes_on_the_results": {"notes": ["Relaxed PdGe: space group Pnma, 8 atoms in the primitive cell, 15.55 Å³ per atom, 9.56 g/cm³", "Neighbours: Pd has 6 Ge at 2.47 to 2.61 Å and 4 Pd (2 at 2.92 and 2 at 2.95 Å). Ge has 6 Pd at 2.47 to 2.61 Å and 2 Ge at 2.92 Å.", "Formation energy: −0.581 eV per atom, from fcc Pd (space group Fm-3m, ferromagnetic in the lowest state that our search found in HSEsol, unlike the real metal) and Ge (space group Fd-3m).", "Magnetism: no moments. No lower state with moments came from a search in r²SCAN, or from a start with high spins in HSEsol.", "r²SCAN had relaxed the crystal to 16.14 Å³ per atom.", "Band gap (HSEsol): none, so it is a metal."]}, "run_times": {"this_calculation": ["r²SCAN single point, 7 runs (8 atoms): from 7 s (108 k-points) to 37 s (672 k-points) on 4 vCPUs, summing to 2.3 min.", "r²SCAN relaxation, 2 runs (8 atoms, 5 steps): 9 s (320 k-points) and 11 s (672 k-points) on 16 vCPUs (AMD EPYC).", "HSEsol single point, 3 runs (8 atoms, 108 k-points): from 33 s to 71 s (spin-polarised) on 16 vCPUs (AMD EPYC), summing to 2.9 min.", "HSEsol relaxation (8 atoms, 108 k-points, 6 steps): 3.7 min on 16 vCPUs (AMD EPYC).", "Together these used 2.0 vCPU-hours."]}}